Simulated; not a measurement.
{"formula": "Sr2Au4In5", "space_group": "Immm", "property": "optical response and colour of a metal", "method": {"name": "r²SCAN", "program": "dft", "known_error": "In our tests on 21 metals, its reflectance near 633 nm missed the measured one by 4 percentage points in the median, but by 19 to 28 in copper, TiN and AuAl₂, and in an earlier test by 38 in VN."}, "notes": ["The spectrum is that of independent particles, without local fields or spin–orbit coupling. The free electrons' damping isn't calculated, but taken as 0.1 eV. The transitions between bands are smeared by 0.1 eV, and their lifetimes, which would smooth peaks and dips, are left out.", "A reflectance is a flat surface's at normal incidence, and the colour is that of its mirror reflection in daylight. They and ε are means over polarisations. The film is free-standing and has that mean ε, and the sunlight is AM1.5G. The sphere is far smaller than the wavelength, and a value for a range is a mean over photon energy.", "r²SCAN puts the filled d bands of Au too high, so any transitions from them begin too low, in a true metal by some tenths of an eV.", "The lowest plasmon is taken as the first energy at which ε₁ rises through zero with an ε₂ under 2, or under 5 if that zero is sharp. The strongest peak of energy loss can lie far higher. Over 8 eV ε₁ often grazes zero, so the plasmon can be many eV wide, and another zero could have counted. Its energy hasn't been tested against measurement."], "structure": {"cell": {"a": 6.101, "b": 9.278, "c": 9.431}, "sites": [["Sr", "4i", 0, 0, 0.2183], ["Au", "8l", 0, 0.3372, 0.2518], ["In", "2b", 0, 0.5, 0.5], ["In", "8n", 0.2508, 0.3148, 0]], "relaxed_in": "r²SCAN", "starting_structure": "a calculated one from the Alexandria database"}, "values": {"unscreened_plasma_energy_of_free_electrons_eV": 4.78, "least_unscreened_plasma_energy_over_polarisations_eV": 4.55, "polarisation_of_plasmon_and_onset": "along c", "lowest_plasmon_eV": 10.66, "interband_onset_eV": null, "reflectance_percent": {"450 nm": 70, "550 nm": 71, "633 nm": 71, "650 nm": 71}, "permittivity_at_633_nm": {"ε1": -15, "ε2": 21}, "interband_ε2": {"0.5 eV": 101, "0.75 eV": 79, "1 eV": 50, "1.25 eV": 36, "1.5 eV": 28, "2 eV": 20, "3 eV": 7.1, "5 eV": 4.0}, "plasmonic_quality_−ε1/ε2_at_633_nm": 0.73, "colour_CIELAB": {"L*": 87, "a*": 0, "b*": 1, "C*": 1}, "sunlight_absorbed_by_an_opaque_piece_percent": 27, "daylight_through_a_10_nm_film_percent": 22, "width_of_hyperbolic_range_eV": 0.0, "absorption_of_a_small_sphere_in_water_um2_per_um3": {"400 to 700 nm": 17, "700 to 1350 nm": 3.4}, "mean_interband_ε2_from_800_to_2500_nm": 55}, "ground_state": {"method": "r²SCAN", "program": "dft", "energy_above_hull_meV_per_atom": 108, "magnetic_order": "none"}, "notes_on_the_results": {"notes": ["The free electrons' plasma energy is 4.78 eV (4.7 along a, 4.6 along b and 5.1 along c). The plasmon is given for light polarised along c, where the crystal conducts best. With the transitions between bands, the lowest plasmon lies at 10.66 eV, where that polarisation's ε₁ rises through zero and ε₂, with the free electrons' part, is 0.79.", "For light polarised along c, the ε₂ of the transitions between bands is already over 1 at 0.3 eV, the lowest energy that is looked at, so no onset is given. A clear window, in which it stays under 1 just above the plasmon, is looked for only where the plasmon lies under 5 eV.", "The absorption of a small sphere of it in water has no strong, clear peak between 0.5 and 5 eV, but rises to 121 μm² per μm³ by 5 eV. The sphere's plasmon needs ε₁ near −3.5 and a small ε₂."]}, "run_times": {"this_property": ["r²SCAN single point with independent-particle optics (11 atoms, 256 k-points, 128-point k-mesh for the optics, 167 bands, k·p interpolation between the k-points): 2.2 min on 4 vCPUs (Intel Xeon)."]}}